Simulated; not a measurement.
{"formula": "Ti2TaS6", "space_group": "P-31m", "property": "electric field gradients and quadrupole couplings", "method": {"name": "r²SCAN+rVV10", "program": "dft", "known_error": "In our tests on 74 crystals, 83 quadrupole couplings of various elements lay typically 10% from the measured ones, and within 25% four times in five, though small ones can be far off."}, "notes": ["The gradients are for atoms at rest. Vzz is the tensor's principal value of largest size. A coupling is the size of eQVzz/h, for the isotope's tabulated quadrupole moment Q (Stone, IAEA, INDC(NDS)-0833, 2021).", "Spin–orbit coupling is left out, which can move the gradients at and beside Ta. In our tests it moved some heavy elements' by next to nothing, and Bi's in Bi₂Se₃ by over half."], "caution": "Some of these results are doubtful; see the notes after them.", "values": {"sites": {"Ti": {"Vzz_1e21_V_per_m2": -2.68, "asymmetry": 0.0, "Vzz_axis": "along c", "isotope": "49Ti", "quadrupole_coupling_size_MHz": 16.0, "highest_NQR_line_MHz": 3.42}, "Ta": {"Vzz_1e21_V_per_m2": -11.7, "asymmetry": 0.0, "isotope": "181Ta", "quadrupole_coupling_size_MHz": 896, "highest_NQR_line_MHz": 192}, "S": {"Vzz_1e21_V_per_m2": -1.27, "asymmetry": 0.65, "isotope": "33S", "quadrupole_coupling_size_MHz": 2.13, "highest_NQR_line_MHz": 1.14}}}, "structure": {"cell": {"a": 5.878, "c": 5.819}, "sites": [["Ti", "2c", "1/3", "2/3", 0], ["Ta", "1a", 0, 0, 0], ["S", "6k", 0.335, 0, 0.2489]], "relaxed_in": "r²SCAN+rVV10", "starting_structure": "a guess, made by putting other elements into another crystal's structure, and relaxing or resizing it with learned potentials"}, "ground_state": {"method": "r²SCAN+rVV10", "program": "dft", "energy_above_hull_meV_per_atom": 0, "magnetic_order": "none"}, "notes_on_the_results": {"notes": ["At Ta and S, a coarser mesh of k-points may change the gradient by up to a quarter, or by 0.04 × 10²¹ V/m² where it is small."]}, "run_times": {"this_property": ["r²SCAN+rVV10 single point with electric field gradients, 2 runs (9 atoms): 9 s (1,200 k-points) and 10 s (14×14×14 k-mesh) on 16 vCPUs (AMD EPYC)."]}}